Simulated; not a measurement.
{"formula": "Ga2TeSe4", "space_group": "I4/m", "property": "point defect", "of": {"defect": "S on Se's site"}, "method": {"name": "HSE06 supercell at one k-point, with the atoms held where r²SCAN+rVV10 left them after a search in PBEsol, and corrected for its size", "program": "VASP 6.6.1, with our DFT code for the band gap and the permittivities, and pydefect 0.10.1 for the correction"}, "notes": ["Charges from +2 to −2 were calculated, in a supercell of 56 atoms whose images lie 12.4 Å apart. There, at one mean-value k-point, away from Γ, VASP relaxed 15 defect structures with PBEsol, and then, with r²SCAN+rVV10, the best at each charge that the defect held. A relaxation stops, often at its first step in the second functional, once it is predicted to gain under 4 meV more in the first or 8 meV in the second, and that gain is counted. One that runs out of steps may have up to 50 meV left. The size correction (after Kumagai and Oba) uses a static permittivity of 10 to 23 by axis.", "VASP then ran HSE06 on one of the defect's structures and on the perfect cell, with the atoms held. Those are the states that were stable in r²SCAN or might become so, and the hybrid hasn't tested any other charge. The valence-band top is the perfect cell's highest level, moved by r²SCAN's step from its k-point to the true top, and the gap of 2.2 eV is HSE06's by our DFT code. These values leave out spin–orbit coupling, which hardly changes the ground state's gap.", "An electron that might trap itself beside it wasn't sought. Only the nearest neighbours are listed, so longer bonds may be left out.", "The remaining notes are on the crystal's structure and ground state.", "The gap in r²SCAN+rVV10 is typically 20 to 30% too narrow, by our tests."], "structure": {"cell": {"a": 7.509, "c": 6.402}, "sites": [["Ga", "4d", 0, 0.5, 0.25], ["Te", "2a", 0, 0, 0], ["Se", "8h", 0.1769, 0.3329, 0]], "relaxed_in": "r²SCAN+rVV10", "starting_structure": "a calculated one, made by putting other elements into a structure from the Materials Project or the Crystallography Open Database and relaxing it with the learned potential PET-OMat"}, "values": {"host_band_gap_eV": 2.2, "stable_charges": [0], "transition_levels": []}, "ground_state": {"method": "r²SCAN+rVV10", "program": "our DFT code", "energy_above_hull_meV_per_atom": 0, "magnetic_order": "none"}, "notes_on_the_results": {"notes": ["The defect is neutral at every Fermi level, with no level found in the gap. No positive state was found to be stable in the gap. No negative state was found to be stable in the gap.", "Counting from the valence-band top, the study from r²SCAN+rVV10's energies, in the same gap, has no level in the gap.", "At a charge of 0, it has 2 Ga at 2.31 Å and 1 Te at 2.73 Å, where Se had 2 Ga at 2.43 Å and 1 Te at 2.83 Å."], "on_the_method": {"known_error": "This sort of defect wasn't checked systematically, but donors' levels deeper than 0.1 eV were 0.3 eV from measured ones on average, and anion vacancies' 0.5 eV."}}, "run_times": {"this_property": ["Our DFT code, r²SCAN single point, 2 runs (7 atoms): 6 s (45 k-points) and 11 s (6×6×6 k-mesh) on 4 vCPUs (AMD EPYC).", "Our DFT code, r²SCAN single point with band energies, 3 runs (7 atoms, 45 k-points): from 6 s to 9 s (both of those: bands at 45 k-points) on 4 vCPUs (AMD EPYC), summing to 24 s.", "Our DFT code, HSE06 single point with band energies (7 atoms, 45 k-points, bands at 8 k-points): 3.1 min on 16 vCPUs (Intel Xeon).", "Our DFT code, r²SCAN single point with band energies (7 atoms, 108 k-points, bands at 4 k-points): 7 s on 4 vCPUs (Intel Xeon).", "Our DFT code, r²SCAN DFPT Γ-point phonons, permittivity and Born charges with their ground state (7 atoms, 96 k-points, further k-points of its own for the field's response): 39 s on 16 vCPUs (Intel Xeon).", "pydefect, finite-size charge corrections, 37 runs: 2 to 4 s each on 4 vCPUs (AMD EPYC), summing to 1.9 min.", "Its runs, timed or not, include those on the perfect crystal, and the semilocal search for the defect's structures."]}}